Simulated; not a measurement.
{"title": "Selective deposition: a molecule's loss from a full layer of OctPO₃H₂ [octylphosphonic acid] on amorphous HfO₂ with 6.7 OH per nm², by heat", "notation": "A star marks what is bound to the surface. Where an atom or a bond is called the face's, it may be the layer's.", "scope": "Only a few sorts of loss were searched, and “the by-product” is whatever leaves the layer. The molecule's going back as it came isn't among them. A step that takes a proton of the face's was tried only for a molecule with one nearby. No other isomer of what leaves was searched.", "series": [{"series": "Selective deposition: a molecule's loss from a layer of OctPO₃H₂ [octylphosphonic acid] on each surface, by heat", "what_changes": "the surface"}, {"series": "Selective deposition: a molecule's loss from a layer of each inhibitor on amorphous HfO₂ with 6.7 OH per nm², by heat", "what_changes": "the inhibitor"}], "method": {"slab": "The slab was cut from a glass that the learned potential PET-MAD-S 1.6 quenched from the melt, and that r²SCAN+rVV10 relaxed to zero stress. Its lower part is held, and carries three split water molecules. That potential placed the water, and annealed the slab, and r²SCAN+rVV10 then chose among several forms. It carries a layer of PC₈H₁₇O₃ and H from OctPO₃H₂, held by O–Hf bonds, in place of some of the face's OH (OctPO₃H₂ + OH* → PC₈H₁₇O₃* + H* + H₂O), with 6 in the cell, or 5.0 per nm². Learned potentials proposed that packing, and it's full by our own criterion. For each sort of loss up to three molecules were tried, from the half that the potential finds better held (or the nearest pairs, for a disulfide), and the easiest is given. A weaker one may go sooner, and the last ones later. For this record DFT relaxed all but the 49 held atoms of the slab's 273 (Hf₂₈P₆C₄₈H₁₁₆O₇₅), in a periodic cell of 11.05 by 10.82 Å at 92° (1.19 nm²) that is 40 Å high.", "dft": "Plane-wave PAW DFT, with a cutoff of 540 eV (around which the plane waves fade out), the Γ point alone, Gaussian smearing of 0.01 eV and a dipole correction. Each gas is one molecule in a box, at the same cutoff. Structures were converged on r²SCAN+rVV10's own forces, to 0.03 eV/Å unless a doubt says otherwise, by our optimiser, in which a learned potential only chooses the next point. Each energy is then a single point with a search for lower electronic states, magnetic ones included. The values in HSE06-D3(BJ), optB88-vdW, rev-vdW-DF2 and ωB97M-V are such single points on r²SCAN+rVV10's structures, and not those methods' own minima or saddles.", "search_for_reactions": "The sorts of reaction were chosen by rule, from the molecule's groups and the face's sites. Each was searched with the potential PET-MAD (PET-MAD-S 1.6, learned from r²SCAN without spin), with D3(BJ) added, from many conformers at a few sites of each kind, by climbing from half-made bonds and by driving them. DFT followed the likeliest paths of the likeliest sorts, going by their tops and by how firmly their products are held. A product is its own path's, and a lower one may lie at another site. A saddle has a negative curvature in DFT, and was followed down on both sides. No barrier was searched for between the layer and a path's own start. A lower path, or another reaction altogether, may exist.", "warnings": "The optimiser's points go through the program's interface for dynamics, which can warn of a trajectory's energy whenever the search jumps to an unrelated structure. A real change of electronic state at a given structure shows against its single point, and is then listed as a doubt.", "states": "All of these are r²SCAN+rVV10's, unless a key names another method. An atom's number is its place in the cell, and a bonded neighbour is any atom within about 1.3 times the sum of the covalent radii, which at a saddle can be a mere contact. Energies count from the surface before the step, with any arriving gas far away. An imaginary wavenumber is from DFT's curvature along a direction that the optimiser's model gave, so its size is a lower limit. A slab's gap and edges are those of the whole thin slab at its k-points, surface states and underside included, so they aren't the material's own. Where a molecule has no bound empty level, its LUMO is a state of its box. The dipole is the whole cell's, and is positive where its positive end is on top. Lists of vibrations hold the other atoms still, and so can give a smaller imaginary one. Positions are those of the molecule and the atoms that hold it, with the vacuum along +z."}, "known_errors": ["This method's transition states missed our check against measurements: r²SCAN+rVV10 put 18 of 19, mostly of small molecules on silicon and metals, lower against the gas than experiments do, and was off by 0.38 eV on average (76% of their mean size, or 3.7 decades in a rate at 250 °C), and rev-vdW-DF2 by 0.30 eV (59%). A second check judged r²SCAN+rVV10's mean errors by pass marks that we fixed beforehand. Its measurements are mostly of small molecules, and its desorptions mostly of weakly bound ones, near 200 K. The 55 free-energy barriers to desorption from metals were 22% off, mostly too high, which passes, but is no better than guessing one value for all (rev-vdW-DF2 was 30% off, mostly too low, and misses). Without Au and Ag r²SCAN+rVV10's error is 32%, which would miss. The 31 on bare oxides and graphite were 18% off, which passes (rev-vdW-DF2 was 29% off, and misses). The 20 prefactors of desorption were 1.5 decades off, mostly too high, which only just passes, but is no better than guessing one value for all. The 16 free-energy barriers to a first reaction on metals were 26% off, mostly too low, which misses (rev-vdW-DF2 was 26% off, mostly too low, and misses). The 14 free-energy barriers to a layer's decomposition on metals were 51% off, mostly too high, which misses, and is no better than guessing one value for all (rev-vdW-DF2 was 50% off, and misses). The worst was four times too high, in a perfect layer that left its fragments no free site, and 3 more layers gave no value. The 10 chances that a precursor reacts at a collision were 4.2 decades off, too high in 8, which misses, and is no better than guessing one value for all (rev-vdW-DF2 was 4.0 decades off, too high in 8, and misses). About half of those references are our estimates from the dose that saturates a face, whereas the calculation is for its best site. The 12 chances that H₂ or CH₄ reacts at a collision with a metal were 1.6 decades off, too high in 12, which passes (rev-vdW-DF2 was 1.0 decades off, too high in 10, and passes). The 43 full layers' densities were 27% off, which misses. On metals the outcome was right for 42 of 43 molecules that react on heating, and 18 of 27 that leave whole, which misses. Another 5 of its slowest cases hadn't ended. No rate was checked for a precursor of Mo, Ru or Hf, on a native oxide, or for any precursor on a layer.", "Outside the rates, energies are electronic ones, extrapolated to no smearing, with no zero-point, thermal or entropy terms and no spin–orbit coupling. They hold for this slab and coverage, and the slab's size wasn't varied for this case.", "The layer is one small, perfect patch, and its neighbours' rearranging adds noise to every energy. A molecule beside a gap, a step or an earlier loss may go much sooner. One that has made further bonds to the face or to its neighbours, which this layer leaves out, may go much later.", "These are calculated steps on ideal slabs, and no forecast of whether or where a film grows, even where the methods agree. A rule that we built on such steps called 22 of 50 published cases of selective deposition rightly (44%), where always saying “no selectivity” gets 25."], "doubts": ["This is one patch of 1.2 nm² of one glass, whose sites differ from each other and from other patches'.", "Some of these results are doubtful; see the notes after them."], "reactions": [{"sort": "desorption of a molecule that has taken a proton back", "equation": "OctPO₃H₂* → OctPO₃H₂", "reacting_bonds": {"where_the_path's_search_began": "from its site, for the third molecule that was tried", "bonds_to_break": ["O194–Hf72"]}, "outcome": "One saddle was found on the path.", "doubts": ["Some of these results are doubtful; see the notes after them."], "values": [{"quantity": "energy of the highest saddle, from the surface before it", "eV": {"r²SCAN+rVV10": 1.59, "HSE06-D3(BJ)": 1.54, "optB88-vdW": 1.47, "rev-vdW-DF2": 1.45, "ωB97M-V": 1.64}, "agreement": "The slab's 5 methods with dispersion agree on the sign, and span 0.19 eV, or 12% of r²SCAN+rVV10's value."}, {"quantity": "reaction energy with all the products on the surface, from the surface before it", "eV": {"r²SCAN+rVV10": 1.54, "HSE06-D3(BJ)": 1.48, "optB88-vdW": 1.38, "rev-vdW-DF2": 1.37, "ωB97M-V": 1.59}, "agreement": "The slab's 5 methods with dispersion agree on the sign, and span 0.22 eV, or 14% of r²SCAN+rVV10's value."}, {"quantity": "reaction energy with the by-product in the gas, from the surface before it", "eV": {"r²SCAN+rVV10": 2.77, "HSE06-D3(BJ)": 2.74, "optB88-vdW": 3.1, "rev-vdW-DF2": 2.44, "ωB97M-V": 3.07}, "agreement": "The slab's 5 methods with dispersion agree on the sign, and span 0.66 eV, or 24% of r²SCAN+rVV10's value."}, {"quantity": "desorption energy of the by-product, which includes the surface's relaxation afterwards, with no barrier searched for"}], "notes": ["Where two minima follow each other on the path, the saddle between them wasn't located. They can differ in conformation or in bonding."], "states": [{"state": "the path's start", "is": "a minimum", "energy_eV": 0.22, "lengths_Å": {"O194–Hf72": 2.18}}, {"state": "intermediate 1", "is": "a minimum", "energy_eV": 0.19, "lengths_Å": {"O194–Hf72": 2.18}}, {"state": "the saddle", "is": "a saddle", "energy_eV": 1.59, "lengths_Å": {"O194–Hf72": 3.8}, "imaginary_wavenumber_per_cm": 37, "bonded_neighbours_Å": {"Hf72": "O59 1.96, O76 2.05, O63 2.07, O75 2.08, O67 2.22, O66 2.25", "O194": "P192 1.48"}, "bader_charges_e": {"Hf72": 2.68, "O194": -1.54}, "gap_eV": {"r²SCAN+rVV10": 4.15, "HSE06-D3(BJ)": 5.32}, "dipole_e_Å": -0.1}, {"state": "the path's end", "is": "a minimum", "energy_eV": 1.54, "lengths_Å": {"O194–Hf72": 4.64}, "bonded_neighbours_Å": {"Hf72": "O59 1.96, O76 2.05, O63 2.07, O75 2.08, O67 2.21, O66 2.23", "O194": "P192 1.47"}, "bader_charges_e": {"Hf72": 2.68, "O194": -1.53}, "gap_eV": {"r²SCAN+rVV10": 4.09, "HSE06-D3(BJ)": 5.23}, "dipole_e_Å": -0.15}, {"state": "the surface after the step", "is": "a minimum", "bonded_neighbours_Å": {"Hf72": "O59 1.96, O76 2.05, O75 2.06, O63 2.08, O67 2.22, O66 2.25"}, "bader_charges_e": {"Hf72": 2.68}, "gap_eV": {"r²SCAN+rVV10": 4.33, "HSE06-D3(BJ)": 5.5}, "band_edges_from_the_vacuum_eV": {"r²SCAN+rVV10": {"highest_filled": -6.39, "lowest_empty": -2.05}, "HSE06-D3(BJ)": {"highest_filled": -7.17, "lowest_empty": -1.66}}, "dipole_e_Å": -0.02}, {"state": "the leaving gas", "is": "a molecule of PC₈H₁₉O₃", "bonded_neighbours_Å": {"O194": "P192 1.47"}, "bader_charges_e": {"O194": -1.54}, "homo_lumo_gap_eV": {"r²SCAN+rVV10": 6.79, "HSE06-D3(BJ)": 7.32}}], "vibrations_at_its_top": {"method": "r²SCAN+rVV10, harmonic, with imaginary wavenumbers written as negative", "moving_atoms": "C8H20O6P", "zero_point_energy_less_the_reactants_eV": -0.02, "wavenumbers_per_cm": [3441, 3353, 3114, 3098, 3087, 3083, 3048, 3042, 3034, 3024, 3011, 3011, 3010, 3003, 2996, 2990, 2986, 2980, 2976, 2974, 1496, 1493, 1488, 1485, 1476, 1468, 1463, 1462, 1422, 1396, 1382, 1380, 1371, 1344, 1335, 1326, 1321, 1315, 1301, 1284, 1273, 1260, 1243, 1239, 1206, 1203, 1159, 1149, 1136, 1081, 1076, 1073, 1063, 1053, 1024, 1009, 999, 938, 921, 918, 898, 878, 844, 792, 782, 762, 759, 737, 731, 713, 681, 626, 531, 522, 509, 493, 455, 439, 425, 407, 396, 384, 362, 350, 320, 279, 271, 259, 233, 212, 201, 188, 183, 162, 151, 143, 130, 113, 100, 92, 89, 73, 48, 37, -34]}, "positions_Å": {"the saddle": "O59 7.10 -0.41 13.40; O63 8.76 1.79 14.37; O66 6.24 1.55 14.55; O67 8.23 -2.06 14.79; Hf72 7.85 0.10 15.14; O75 9.88 -0.29 15.40; O76 6.54 0.06 16.71; C184 6.67 -4.04 28.02; C185 6.49 -2.95 26.97; C186 7.48 -3.06 25.81; C187 7.29 -1.96 24.78; C188 8.32 -1.96 23.66; C189 8.08 -0.86 22.63; C190 9.12 -0.82 21.53; C191 8.82 0.27 20.50; P192 9.87 0.32 19.05; O193 9.79 -1.00 18.13; O194 9.63 1.50 18.19; O195 11.28 0.17 19.74; H196 5.92 -3.95 28.82; H197 6.56 -5.03 27.57; H198 7.66 -3.98 28.48; H199 5.47 -2.98 26.57; H200 6.60 -1.96 27.44; H201 7.36 -4.04 25.33; H202 8.50 -3.02 26.20; H203 6.29 -2.05 24.34; H204 7.31 -0.98 25.28; H205 8.32 -2.93 23.15; H206 9.32 -1.84 24.09; H207 8.04 0.11 23.14; H208 7.09 -1.01 22.19; H209 10.11 -0.64 21.96; H210 9.16 -1.79 21.04; H211 7.78 0.22 20.17; H212 8.98 1.26 20.94; H243 11.90 -0.33 19.17; H273 9.82 -0.69 17.20", "the surface after the step": "O59 7.10 -0.40 13.40; O63 8.76 1.79 14.36; O66 6.25 1.58 14.58; O67 8.19 -2.08 14.81; Hf72 7.85 0.10 15.14; O75 9.86 -0.28 15.35; O76 6.54 0.07 16.70"}, "notes_on_the_results": {"doubts": ["At the saddle none of the step's own bonds is clearly forming or breaking: each is either well beyond a bond's length or little changed by the unstable mode, in which O194 moves most. So it's either a very loose saddle or that of another motion on the way, such as a group's turning. Values that rest on it are this path's, and a better path may lie lower."]}}, {"sort": "leaving with a proton of the face's", "equation": "C₈H₁₈O₃P* + H* → OctPO₃H₂", "reacting_bonds": {"where_the_path's_search_began": "with the proton of an OH bonded to three Hf, for the second molecule that was tried", "bonds_to_form": ["H213–O224"], "bonds_to_break": ["O74–H213"], "bonds_free_to_break_or_stay": ["O223–Hf82"]}, "outcome": "One saddle was found on the path.", "doubts": ["Some of these results are doubtful; see the notes after them."], "values": [{"quantity": "energy of the highest saddle, from the surface before it", "eV": {"r²SCAN+rVV10": 3.2, "HSE06-D3(BJ)": 3.2, "optB88-vdW": 3.15, "rev-vdW-DF2": 3.06, "ωB97M-V": 3.49}, "agreement": "The slab's 5 methods with dispersion agree on the sign, and span 0.43 eV, or 13% of r²SCAN+rVV10's value."}, {"quantity": "reaction energy with all the products on the surface, from the surface before it", "eV": {"r²SCAN+rVV10": -0.22, "HSE06-D3(BJ)": -0.24, "optB88-vdW": -0.2, "rev-vdW-DF2": -0.21, "ωB97M-V": -0.14}, "agreement": "The slab's 5 methods with dispersion agree on the sign, and span 0.10 eV, or 45% of r²SCAN+rVV10's value."}, {"quantity": "reaction energy with the by-product in the gas, from the surface before it", "eV": {"r²SCAN+rVV10": 2.5, "HSE06-D3(BJ)": 2.47, "optB88-vdW": 2.84, "rev-vdW-DF2": 2.2, "ωB97M-V": 2.75}, "agreement": "The slab's 5 methods with dispersion agree on the sign, and span 0.64 eV, or 26% of r²SCAN+rVV10's value."}, {"quantity": "desorption energy of the by-product, which includes the surface's relaxation afterwards, with no barrier searched for"}], "states": [{"state": "the saddle", "is": "a saddle", "energy_eV": 3.2, "lengths_Å": {"H213–O224": 1.27, "O74–H213": 1.27, "O223–Hf82": 2.09}, "angles_deg": {"O74–H213–O224": 169}, "imaginary_wavenumber_per_cm": 1230, "bonded_neighbours_Å": {"O74": "H243 1.00, Hf78 2.17", "Hf82": "O81 2.03, O80 2.07, O223 2.09, O77 2.09, O254 2.22, O68 2.30, O54 2.31", "H213": "none", "O223": "P222 1.53, Hf82 2.09", "O224": "P222 1.52"}, "bader_charges_e": {"O74": -1.3, "Hf82": 2.77, "H213": 0.64, "O223": -1.51, "O224": -1.49}, "gap_eV": {"r²SCAN+rVV10": 3.74, "HSE06-D3(BJ)": 4.86}, "dipole_e_Å": 0.28, "other_bonds_since_the_reactants": "O74–H243 formed, and Hf60–O74, Hf64–O74 and O195–H243 parted"}, {"state": "the path's end", "is": "a minimum", "energy_eV": -0.22, "lengths_Å": {"H213–O224": 1.01, "O74–H213": 4.0, "O223–Hf82": 2.13}, "bonded_neighbours_Å": {"O74": "H243 1.00, Hf60 2.23, Hf78 2.24, Hf64 2.58", "Hf82": "O81 2.05, O80 2.09, O223 2.13, O77 2.16, O54 2.21, O254 2.25, O68 2.26", "H213": "O224 1.01", "O223": "P222 1.50, Hf82 2.13", "O224": "H213 1.01, P222 1.55"}, "bader_charges_e": {"O74": -1.36, "Hf82": 2.77, "H213": 0.67, "O223": -1.53, "O224": -1.49}, "gap_eV": {"r²SCAN+rVV10": 4.55, "HSE06-D3(BJ)": 5.69}, "dipole_e_Å": 0.43, "other_bonds_since_the_reactants": "O74–H243 formed, and O195–H243 parted"}, {"state": "the surface after the step", "is": "a minimum", "bonded_neighbours_Å": {"O74": "H243 1.00, Hf60 2.25, Hf78 2.37, Hf64 2.40", "Hf82": "O81 2.06, O77 2.07, O68 2.09, O80 2.09, O54 2.14, O254 2.16"}, "bader_charges_e": {"O74": -1.37, "Hf82": 2.73}, "gap_eV": {"r²SCAN+rVV10": 4.5, "HSE06-D3(BJ)": 5.65}, "band_edges_from_the_vacuum_eV": {"r²SCAN+rVV10": {"highest_filled": -6.07, "lowest_empty": -1.57}, "HSE06-D3(BJ)": {"highest_filled": -6.8, "lowest_empty": -1.15}}, "dipole_e_Å": 0.3, "other_bonds_since_the_reactants": "O74–H243 formed, and O195–H243 parted"}], "notes_on_the_results": {"doubts": ["The path's start lies 0.48 eV above the surface before the step. No path up to it was converged, so a higher saddle may lie there.", "By the path's end, O195–H243 parted too. The energies include that."]}}], "other_sorts_that_were_searched": [{"sort": "loss of its tail with a proton of the face's", "equation": "C₈H₁₇O₃P* + H* → C₈H₁₈ + O₃P*", "outcome": "The potential ranked it behind those above, so DFT didn't follow it."}], "notes_on_the_results": {"doubts": ["The layer is crowded, in that its weakest molecule gains 1.1 eV less than a lone one in r²SCAN+rVV10. Any one molecule's loss can relieve that, so a fast loss may only thin the layer."]}, "run_times": ["r²SCAN+rVV10 relaxation, with the learned potential PET-MAD choosing the steps, 3 runs (242 to 273 atoms): 92 to 933 s each on 16 vCPUs (AMD EPYC, Intel Xeon).", "r²SCAN+rVV10 single point, with a search for lower electronic states, 12 runs (242 to 273 atoms): 156 to 889 s each on 16 vCPUs (AMD EPYC, Intel Xeon).", "search for the step's paths with the learned potential PET-MAD and D3(BJ), 3 runs (273 atoms): 3,778 to 20,887 s each on 32 vCPUs (AMD EPYC, Intel Xeon).", "r²SCAN+rVV10 search for saddles and their ends in the DFT code, with the learned potential PET-MAD choosing the steps, 2 runs (273 atoms): 1,553 to 14,315 s each on 16 vCPUs (AMD EPYC).", "r²SCAN+rVV10 relaxation of a molecule in the DFT code, with the learned potential PET-MAD choosing the steps, 2 runs (31 atoms): 78 to 83 s each on 16 vCPUs (Intel Xeon).", "r²SCAN+rVV10 single point of a molecule in the DFT code, with a search for lower electronic states, 2 runs (31 atoms): 89 to 117 s each on 16 vCPUs (Intel Xeon).", "rev-vdW-DF2 single point of a molecule in the DFT code, with a search for lower electronic states, 2 runs (31 atoms): 35 to 105 s each on 16 vCPUs (AMD EPYC, Intel Xeon).", "optB88-vdW single point of a molecule in the DFT code, with a search for lower electronic states, 2 runs (31 atoms): 64 to 166 s each on 16 vCPUs (AMD EPYC, Intel Xeon).", "HSE06-D3(BJ) single point of a molecule in the DFT code, with a search for lower electronic states, 2 runs (31 atoms): 54 to 120 s each on 16 vCPUs (AMD EPYC, Intel Xeon).", "ωB97M-V single point of a molecule in the DFT code, with a search for lower electronic states, 2 runs (31 atoms): 126 to 205 s each on 16 vCPUs (AMD EPYC).", "rev-vdW-DF2 single point, with a search for lower electronic states (273 atoms): 149 s on 16 vCPUs (AMD EPYC).", "optB88-vdW single point, with a search for lower electronic states (273 atoms): 102 s on 16 vCPUs (AMD EPYC).", "HSE06-D3(BJ) single point, with a search for lower electronic states (273 atoms): 734 s on 16 vCPUs (AMD EPYC).", "a run of the DFT code that needed more memory, 3 runs (242 to 273 atoms): 709 to 873 s each on 16 vCPUs (AMD EPYC).", "ωB97M-V single point, with a search for lower electronic states (273 atoms): 2,848 s on 32 vCPUs (Intel Xeon).", "rev-vdW-DF2 single points on 3 structures in the DFT code, with a search for lower electronic states, 2 runs (273 atoms): 265 to 349 s each on 16 vCPUs (AMD EPYC).", "optB88-vdW single points on 3 structures in the DFT code, with a search for lower electronic states, 2 runs (273 atoms): 356 to 379 s each on 16 vCPUs (AMD EPYC).", "HSE06-D3(BJ) single points on 3 structures in the DFT code, with a search for lower electronic states, 2 runs (273 atoms): 1,946 to 3,180 s each on 16 vCPUs (AMD EPYC).", "ωB97M-V single points on 3 structures in the DFT code, with a search for lower electronic states, 2 runs (273 atoms): 5,320 to 11,129 s each on 32 vCPUs (AMD EPYC, Intel Xeon).", "r²SCAN+rVV10 force constants by finite differences in the DFT code, 16 runs (31 to 273 atoms): 1,021 to 4,661 s each on 16 vCPUs (AMD EPYC, Intel Xeon)."]}